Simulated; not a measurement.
{"formula": "Sr3LuCrO6", "space_group": "R-3c", "property": "relaxed structure and formation energy", "method": {"name": "r²SCAN+U (U = 1 eV on Cr)", "program": "dft", "known_error": "On oxides and halides with a U in our tests, it missed measured formation enthalpies by 0.03 eV per atom and volumes by 1% on average. Its competing phases and elements may have used any of our builds. Put on one zero, their energies agreed within 0.13 meV per atom in nine of ten, but about one magnetic run in fifty ended in another state."}, "notes": ["A learned potential took the relaxation's first steps, and DFT finished it. No distortion of lower symmetry was looked for, except any that an order of spins or orbitals brings, so the crystal may be unstable against one.", "The hull is built from a list of measured and predicted phases of these elements, in the same method. Most of those were relaxed by a learned potential and then loosely by DFT, which in a few left the potential's cell as it was.", "The energies of the metals with a U, and of O₂, F₂ and Cl₂, each have a shift that is fitted to measured formation enthalpies.", "The formation energy is relative to fcc Sr (ferromagnetic in r²SCAN, unlike the real metal; the moments lower that metal by about 8 meV per Sr atom), hcp Lu (ferromagnetic in r²SCAN, unlike the real metal; the moments lower that metal by about 25 meV per Lu atom), Cr's fitted energy and O₂'s fitted energy.", "Our list of phases has no other structure of this formula, so none was compared.", "In our tests on oxides, the gap in r²SCAN with a U missed measured ones by 0.5 eV on average, and was about as often too wide as too narrow.", "r²SCAN+U can choose the wrong magnetic order, or give one to a crystal that really has none."], "values": {"formation_energy_eV_per_atom": -3.173, "energy_above_hull_meV_per_atom": 0, "band_gap_eV": 3.49, "gap_is_direct": false, "least_direct_gap_eV": 3.54, "density_g_per_cm3": 6.35, "volume_Å3_per_atom": 13.92, "magnetic_order": "antiferromagnetic", "kind_of_order_is_decided_in_this_method": true, "net_moment_μB_per_formula_unit": 0.0, "dimensions_of_bonding": 3, "is_polar": false, "nearest_neighbours_Å": {"Cr–O": 2.02, "Lu–O": 2.22, "Sr–O": 2.52}, "neighbours": {"Sr": "8 O at 2.52 to 2.73 Å", "Lu": "6 O at 2.22 Å [LuO₆ trigonal prism]", "Cr": "6 O at 2.02 Å [CrO₆ octahedron, angles 86 to 94°]", "O": "1 Cr at 2.02 Å, 1 Lu at 2.22 Å and 4 Sr at 2.52 to 2.73 Å"}, "shortest_distances_of_other_pairs_Å": {"Lu–Cr": 2.79, "Sr–Cr": 3.24, "Sr–Lu": 3.57, "Sr–Sr": 3.62}, "lowest_mixture_of_other_formulas": [{"formula": "SrO", "space_group": "Fm-3m", "share_of_atoms": 0.364, "formation_energy_eV_per_atom": -3.05, "structure_is_from": "the Materials Project"}, {"formula": "SrCr2O4", "space_group": "Pmmn", "share_of_atoms": 0.318, "formation_energy_eV_per_atom": -2.66, "structure_is_from": "the Materials Project"}, {"formula": "SrLu2O4", "space_group": "Pnma", "share_of_atoms": 0.318, "formation_energy_eV_per_atom": -3.718, "structure_is_from": "the Materials Project"}], "energy_above_that_mixture_meV_per_atom": -35}, "structure": {"cell": {"a": 9.746, "c": 11.172}, "sites": [["Sr", "18e", 0.366, 0, 0.25], ["Lu", "6a", 0, 0, 0.25], ["Cr", "6b", 0, 0, 0], ["O", "36f", 0.0201, 0.1729, 0.3885]], "relaxed_in": "r²SCAN+U (U = 1 eV on Cr)", "before_relaxation": {"source": "a guess, made by putting other elements into another crystal's structure, and relaxing or resizing it with learned potentials", "space_group": "R-3c", "cell": {"a": 9.755, "c": 11.126}, "sites": [["Sr", "18e", 0.3662, 0, 0.25], ["Lu", "6a", 0, 0, 0.25], ["Cr", "6b", 0, 0, 0], ["O", "36f", 0.0197, 0.1722, 0.3874]]}}, "notes_on_the_results": {"notes": ["Through its 8 O, Sr shares faces with 4 Sr and 2 Cr, edges with 4 Sr and 3 Lu, and corners with 4 Sr, 2 Lu and 2 Cr. Through its 6 O, Lu shares faces with 2 Cr, edges with 9 Sr, and corners with 6 Sr. Through its 6 O, Cr shares faces with 6 Sr and 2 Lu, and corners with 6 Sr.", "The relaxed crystal is itself among the listed phases, one built by analogy with a form of Sr₃ErRhO₆.", "Occupations of the d shells' natural orbitals, out of 1 for each spin, with U = 1 eV on Cr: Cr, majority 0.98 × 2, 0.96, 0.32 × 2 and minority 0.25 × 2, 0.11, 0.10 × 2.", "The band gap is indirect, from the zone-boundary point k = (0, 1, 0.5) to the zone-boundary point k = (0.5, 0, 0.5). The least direct gap lies at the zone-boundary point k = (0.5, 0, 0.5). Here k is in the reciprocal axes of the conventional cell."]}, "run_times": {"relaxation_and_ground_state": ["The learned potential PET-OMat, first guess at the structure, which DFT may not use (22 atoms): 10 s on 4 vCPUs (Intel Xeon).", "r²SCAN+U single point, 4 runs (spin-polarised): from 18 s (22 atoms, 32 k-points) to 48 s (44 atoms, 16 k-points, light settings) on 4 vCPUs (Intel Xeon), summing to 2.0 min.", "r²SCAN+U single point, 5 runs (spin-polarised): from 10 s (44 atoms, 16 k-points, light settings) to 18 s (22 atoms, 128 k-points) on 16 vCPUs, summing to 69 s.", "r²SCAN+U relaxation (22 atoms, 32 k-points, spin-polarised, 6 steps): 22 s on 16 vCPUs (Intel Xeon).", "r²SCAN+U single point (22 atoms, 32 k-points, light settings): 21 s on 4 vCPUs (Intel Xeon).", "r²SCAN+U single point with band energies, 2 runs (22 atoms, 128 k-points, spin-polarised): 24 s (bands at 32 k-points) and 36 s (bands at 55 k-points) on 16 vCPUs (Intel Xeon).", "Together these used 50 vCPU-minutes."]}}